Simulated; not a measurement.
{"formula": "MgInGa2", "space_group": "Pmmn", "property": "plasma frequency and Fermi velocity", "method": {"name": "r²SCAN", "program": "The DFT code and BoltzTraP2 26.3.1", "known_error": "In our tests on 28 metals, its plasma frequencies missed the measured ones by 13% in the median and were mostly too high, most of all in the magnets Fe and FeSn, at 1.7 and 2.6 times the measured."}, "notes": ["BoltzTraP2 interpolated the bands from 10992 irreducible k-points. The sums over the Fermi surface are at 300 K, without spin–orbit coupling. The plasma frequency is Drude's, unscreened. All electrons are taken to have one mean free path λ, which isn't calculated. Correlations that make electrons heavier are left out."], "values": {"plasma_frequency_eV": 8.43, "rms_fermi_velocity_1e5_m_per_s": 12.0, "resistivity_times_mean_free_path_1e-16_ohm_m2": 8.77, "lowest_plasma_frequency_eV": 7.75, "highest_plasma_frequency_eV": 9.02, "resistivity_times_mean_free_path_along_best_axis_1e-16_ohm_m2": 8.01, "resistivity_times_mean_free_path_along_worst_axis_1e-16_ohm_m2": 10.3}, "structure": {"origin_choice": 2, "cell": {"a": 3.135, "b": 4.055, "c": 12.848}, "sites": [["Mg", "2a", 0.25, 0.25, 0.1718], ["In", "2a", 0.25, 0.25, 0.4181], ["Ga", "2a", 0.25, 0.25, 0.7181], ["Ga", "2a", 0.25, 0.25, 0.9462]], "relaxed_in": "r²SCAN", "starting_structure": "a calculated one from the Alexandria database"}, "ground_state": {"method": "r²SCAN", "program": "dft", "energy_above_hull_meV_per_atom": 109, "magnetic_order": "none"}, "notes_on_the_results": {"notes": ["The plasma frequency is 9.02 eV along a, 8.47 along b and 7.75 along c, with a root mean square of 8.43. On their own k-mesh, these sums have 0.39 states per eV and atom at the Fermi level.", "The resistivity times λ is 8.01 × 10⁻¹⁶ Ω m² along a, 8.35 along b and 10.3 along c, with a harmonic mean of 8.77."]}, "run_times": {"this_property": ["r²SCAN single point with band energies (8 atoms, 252 k-points, bands at 100 k-points): 26 s on 4 vCPUs (Intel Xeon).", "r²SCAN single point with band energies, 15 runs (8 atoms, 252 k-points): from 4 s (bands at 240 k-points) to 68 s (bands at 2,015 k-points) on 16 vCPUs, summing to 5.5 min.", "BoltzTraP2, band interpolation and Boltzmann transport, 4 runs (8 atoms, 9 bands): from 17 s (100 irreducible k-points) to 23 s (1,488 irreducible k-points) on 4 vCPUs (Intel Xeon), summing to 77 s.", "BoltzTraP2, band interpolation and Boltzmann transport, 2 runs (8 atoms, 9 bands): 96 s (4,029 irreducible k-points) and 8.0 min (10,992 irreducible k-points) on 32 vCPUs (AMD EPYC).", "Together these used 6.7 vCPU-hours."]}}